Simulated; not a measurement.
{"property": "formation energy and charge levels of a defect in a 2D semiconductor or insulator", "host": "monolayer WS₂ (2H)", "formula": "WS2", "defect": "Sb on a site of W beside an adatom of H", "symbol": "Sb_W–H_ad", "series": ["Atoms on a site of W, beside an adatom of H, in monolayer WS₂, with what is put in changing", "Monolayers with Sb on the site of a cation beside H as an adatom, with the host changing"], "method": "Plane-wave PAW DFT in our DFT code, on a free-standing monolayer that repeats only in its plane, with no symmetry and no vibrations. r²SCAN+rVV10 made 109 rough relaxations in a cell of 48 sites at one k-point, from different sites, remade bonds, random moves and net spins, and from the lowest neutral shapes among 120 relaxations in a learned potential. The search had no starts from the learned potential PET-MAD. In 3,051 other cases its starts gave a neutral form over 0.1 eV (4% of a typical gap) below the other first starts' in 1.0%, and such a form of another defect in 2.4%. That test covered only neutral states. r²SCAN+rVV10 relaxed the lowest few at each charge in the main cell of 108 sites at Γ, and HSE06, which has no dispersion here, relaxed the lowest few of those, and each charge's shape at the next. r²SCAN+rVV10 also tried HSE06's lowest. rev-vdW-DF2 relaxed only r²SCAN+rVV10's lowest, or failing that HSE06's. Each of these three functionals has its own lattice, which is held. Forces were brought under 0.025 eV/Å. The charges from −2 to +2 were tried. The screened hybrid is a single point on HSE06's structure. It is r²SCAN with a share of exact exchange that follows the sheet's calculated screening, from 7% at short range to 100% at long range. Spin–orbit coupling is only in the values that name it, which are single points with any moment along the normal. Each listed charge's lowest state in the main cell was tested by our DFT code's search for lower electronic states. A charged cell is corrected to a lone defect by our own form of the dielectric-slab correction (after Komsa and others, Phys. Rev. X 4, 031044), with r²SCAN+rVV10's static polarisabilities and the far atoms' potentials.", "lab_check_and_known_error": "This kind missed its lab check for levels, sites and ionisation energies, and passed it for the type of doping. The levels were measured by tunnelling in Mo and W dichalcogenides on substrates, while these sheets are free, and are themselves uncertain by 0.1 to 0.35 eV. With spin–orbit shifts added, HSE06's one-electron levels missed 21 measured depths by 0.30 eV on average (14% of the gap, against a mark of 10%), mostly by being shallower, and ordered 87% of clearly different pairs rightly. Its charge transition levels missed 12 by 0.29 eV (15%), the screened hybrid's by 0.27 (14%), and both ordered only 55% rightly. HSE06 had the measured type of doping in 24 of 26 cases, and the site, shape or spin in 10 of 14, some of them measured on thicker crystals, and two hosts' ionisation energies missed by 3% on average. Before doubtful measurements were set aside those were 25 of 29, 10 of 15 and, for three hosts, 6%. No formation energy was checked against a measurement. In r²SCAN+rVV10, and mostly in Mo and W dichalcogenides, a cell about twice as large moved formation energies and levels by 0.02 eV on average (under 1% of the mean energy or gap), though a shallow carrier's can move by 0.2. In that functional VASP repeated 49 formation energies to 0.02 eV on average (0.7% of their mean size), and 99 levels to under 0.01 eV (0.3% of the gap). In 59 cases from across this kind, a search with three times the starts found an HSE06 state that was over 0.1 eV lower (4% of a typical gap) at 10 of 195 charges, by up to 0.85 eV, though at none in a Mo or W dichalcogenide.", "definitions": "A defect counts as named while its guests stay near their sites and no other atom leaves its own by most of a bond. Other defects of the same atoms, such as swaps, weren't searched in full. Charge transition levels are thermodynamic, between the lowest shapes and spins found at each charge, and include the weakly screened energy of charging a sheet in vacuum. Of the band gaps, only the screened hybrid's and G₀W₀'s have that energy too, so a level just beyond another method's edge (a negative depth) can be inside a free sheet's gap. The screened hybrid's depths can be a few tenths of an eV too large, as its gap is mostly wider than G₀W₀'s and lacks spin–orbit coupling. A substrate or a dielectric would narrow the gap, and make donors and acceptors shallower. A carrier spreads over the cell if its mean weight on the outer half of the atoms is over 60% of that on all. A charge that is only such a carrier isn't counted, and a method that doesn't hold a charge has no value for its levels. A defect that is positive at mid-gap acts as a donor, and one that is negative as an acceptor, while a neutral one may still be a deep trap. There two charges are given where a level lies within 0.1 eV, and a neutral defect's spread carrier counts as given up. The screening length is 2π times the in-plane polarisability. One-electron levels are Kohn–Sham eigenvalues above that method's valence band, aligned by the far atoms with no charge correction. They're among the ten bands on either side of the last filled one, less those that spread over the cell. Without spin or spin–orbit coupling each holds two electrons. HSE06's solid reservoirs have r²SCAN+rVV10's cells, which are scaled to its own minimum unless they hold layers, chains or molecules. In a limit that is rich in one of the host's elements, the monolayer sets the other's, and no further compound is considered. A method in which the monolayer is unstable against its elements has no such limits. Heights count from the bent sheet, and nearest atoms are in Å from the defect's middle, with z along the normal. Moments are Hirshfeld's. A small v is a vacancy.", "notes": ["In HSE06 the level to the charge +2 lies well inside the valence band, and isn't listed."], "host_values": {"lattice_constants_Å": {"HSE06": [3.159], "r²SCAN+rVV10": [3.17], "rev-vdW-DF2": [3.173]}, "bonds_in_HSE06_Å": {"W–S": [2.4]}, "band_gap_eV": {"HSE06": 2.36, "screened hybrid": 2.93, "r²SCAN+rVV10": 1.97, "rev-vdW-DF2": 1.86, "r²SCAN+rVV10 with spin–orbit coupling": 1.71, "G₀W₀ from r²SCAN, on HSE06's structure": 2.7}, "valence_band_from_the_vacuum_eV": {"HSE06": -6.11, "screened hybrid": -6.43, "r²SCAN+rVV10": -5.95, "rev-vdW-DF2": -5.93, "r²SCAN+rVV10 with spin–orbit coupling": -5.72}, "static_screening_length_in_r²SCAN+rVV10_Å": 37.7, "formation_energy_eV_per_formula_unit": {"HSE06": -2.74, "r²SCAN+rVV10": -2.55, "rev-vdW-DF2": -2.49}}, "formation_energy_when_neutral_eV": {"from solid Sb (R-3m), H₂ gas and bcc W": {"HSE06": 6.29, "r²SCAN+rVV10": 5.99, "rev-vdW-DF2": 5.92}, "on the two limits": "They are lower bounds, since a guest's own compounds with the host's elements may form first, which can raise them by several eV.", "W-rich, with Sb from solid Sb (R-3m) and H from H₂ gas": {"HSE06": 6.29, "r²SCAN+rVV10": 5.99, "rev-vdW-DF2": 5.92}, "S-rich, with Sb from solid Sb (R-3m) and H from H₂ gas": {"HSE06": 3.55, "r²SCAN+rVV10": 3.44, "rev-vdW-DF2": 3.43}}, "energy_to_part_it_into_its_two_neutral_defects_eV": {"HSE06": 1.92, "r²SCAN+rVV10": 1.79, "rev-vdW-DF2": 1.7}, "charge_with_the_Fermi_level_at_mid_gap": {"HSE06": "0", "screened hybrid": "0", "r²SCAN+rVV10": "0", "rev-vdW-DF2": "0"}, "charges_stable_within_the_gap": {"HSE06": [1, 0, -1], "screened hybrid": [1, 0, -1, -2]}, "charge_transition_levels": [{"transition": "(+1/0)", "from_the_vacuum_eV": {"HSE06": -5.89, "screened hybrid": -5.89, "r²SCAN+rVV10": -5.86, "rev-vdW-DF2": -5.91, "r²SCAN+rVV10 with spin–orbit coupling": -5.81}, "above_the_valence_band_eV": {"HSE06": 0.22, "screened hybrid": 0.54, "r²SCAN+rVV10": 0.1, "rev-vdW-DF2": 0.02, "r²SCAN+rVV10 with spin–orbit coupling": -0.09}, "below_the_conduction_band_eV": {"HSE06": 2.14, "screened hybrid": 2.39, "r²SCAN+rVV10": 1.88, "rev-vdW-DF2": 1.85, "r²SCAN+rVV10 with spin–orbit coupling": 1.8}}, {"transition": "(0/-1)", "from_the_vacuum_eV": {"HSE06": -4.49, "screened hybrid": -4.51, "r²SCAN+rVV10": -4.52, "rev-vdW-DF2": -4.7, "r²SCAN+rVV10 with spin–orbit coupling": -4.51}, "above_the_valence_band_eV": {"HSE06": 1.62, "screened hybrid": 1.92, "r²SCAN+rVV10": 1.43, "rev-vdW-DF2": 1.23, "r²SCAN+rVV10 with spin–orbit coupling": 1.21}, "below_the_conduction_band_eV": {"HSE06": 0.74, "screened hybrid": 1.01, "r²SCAN+rVV10": 0.54, "rev-vdW-DF2": 0.64, "r²SCAN+rVV10 with spin–orbit coupling": 0.5}}, {"transition": "(-1/-2)", "from_the_vacuum_eV": {"HSE06": -3.66, "screened hybrid": -3.66, "r²SCAN+rVV10": -3.67, "rev-vdW-DF2": -3.79, "r²SCAN+rVV10 with spin–orbit coupling": -3.66}, "above_the_valence_band_eV": {"HSE06": 2.45, "screened hybrid": 2.77, "r²SCAN+rVV10": 2.29, "rev-vdW-DF2": 2.14, "r²SCAN+rVV10 with spin–orbit coupling": 2.06}, "below_the_conduction_band_eV": {"HSE06": -0.09, "screened hybrid": 0.15, "r²SCAN+rVV10": -0.31, "rev-vdW-DF2": -0.27, "r²SCAN+rVV10 with spin–orbit coupling": -0.35}}], "agreement_of_the_methods": "HSE06, r²SCAN+rVV10 and rev-vdW-DF2 agree on the sign of the formation energy from the elements, and span 0.37 eV, or 6% of the largest. HSE06, screened hybrid, r²SCAN+rVV10 and rev-vdW-DF2 agree on its charge at mid-gap. From the vacuum, the 4 functionals' (+1/0) levels span 0.05 eV, or 2% of HSE06's gap. From the vacuum, the 4 functionals' (0/-1) levels span 0.21 eV, or 9% of HSE06's gap. From the vacuum, the 4 functionals' (-1/-2) levels span 0.13 eV, or 6% of HSE06's gap.", "states": [{"charge": 1, "method": "HSE06", "net_spin_μB": 1, "structure": "One Sb lies 0.26 Å along the normal and 0.49 Å sideways from a site of W, with 5 S at 2.43 (×2), 2.46, 2.49 and 2.53 Å and 4 W at 2.87 (×2), 3.33 and 3.39 Å. From it, that site's other neighbours are 1 S at 3.12 Å. One H lies 1.16 Å beyond the sheet's outer plane of atoms, leaning from its nearest atom, with 1 S at 1.35 Å. The Sb and the H are 4.43 Å apart.", "largest_moments_μB": ["W 0.36", "W 0.24", "W 0.08"], "Bader_charges_e": ["Sb +1.36", "H +0.04"], "one_electron_levels_in_the_gap_eV": {"HSE06": ["0.20: up, filled, 64% on W, 34% on S", "1.55: up, empty, 66% on S, 19% on W, 14% on Sb", "2.09: up, empty, 68% on W, 31% on S", "0.20: down, filled, 58% on W, 35% on S, 7% on Sb", "0.81: down, empty, 63% on W, 34% on S", "1.63: down, empty, 65% on S, 22% on W, 12% on Sb"], "r²SCAN+rVV10 with spin–orbit coupling": ["0.09: filled", "0.31: empty", "0.96: empty", "1.01: empty", "1.56: empty", "1.70: empty"]}, "charge_correction_eV": 0.83, "nearest_atoms": ["Sb 1.38 0.83 -0.28", "H -1.38 -0.83 2.76", "S -0.71 -0.45 1.66", "S -0.60 -0.40 -1.27", "S 2.58 -0.47 1.43", "S 0.91 2.70 -1.75", "S 2.74 -0.58 -1.73", "S 0.93 2.54 1.47", "S -2.25 -3.18 1.64", "S -3.86 -0.39 1.64", "W 2.61 3.40 -0.09", "W 4.23 0.55 -0.10", "W -2.32 0.53 0.10", "W -0.67 -2.32 0.09", "W 2.62 -2.32 -0.05", "W -0.66 3.45 -0.04", "S 4.18 2.40 -1.64", "S -2.18 2.42 1.56", "S 1.02 -3.15 1.56", "S 4.14 2.38 1.47"], "next_states_found": [{"higher_by_eV": {"HSE06": 0.2}, "net_spin_μB": 1, "structure": "One Sb lies 0.35 Å along the normal and 0.50 Å sideways from a site of W, with 5 S at 2.42 (×2), 2.50 (×2) and 2.52 Å and 4 W at 2.87 (×2), 3.34 and 3.39 Å. From it, that site's other neighbours are 1 S at 3.48 Å. One H lies 1.75 Å along the normal and 0.83 Å sideways from a site of W, with 1 S at 1.35 Å. The Sb and the H are 2.52 Å apart."}]}, {"charge": 0, "method": "HSE06", "net_spin_μB": 0, "structure": "One Sb lies 0.23 Å along the normal and 0.49 Å sideways from a site of W, with 5 S at 2.43 (×2), 2.46 (×2) and 2.51 Å and 4 W at 2.87 (×2) and 3.35 (×2) Å. From it, that site's other neighbours are 1 S at 3.08 Å. One H lies 1.14 Å beyond the sheet's outer plane of atoms, leaning from its nearest atom, with 1 S at 1.35 Å. The Sb and the H are 4.39 Å apart.", "Bader_charges_e": ["Sb +1.41", "H +0.03"], "one_electron_levels_in_the_gap_eV": {"HSE06": ["0.21: filled, 60% on W, 34% on S, 6% on Sb", "0.41: filled, 65% on W, 34% on S", "1.74: empty, 66% on S, 20% on W, 14% on Sb"], "r²SCAN+rVV10 with spin–orbit coupling": ["0.01 (×2): filled", "0.25 (×2): filled", "1.08 (×2): empty"]}, "nearest_atoms": ["Sb 1.39 0.80 -0.25", "H -1.39 -0.80 2.74", "S -0.71 -0.41 1.65", "S -0.60 -0.34 -1.26", "S 2.76 -0.56 -1.72", "S 0.89 2.67 -1.72", "S 0.91 2.51 1.46", "S 2.63 -0.46 1.46", "S -2.24 -3.16 1.63", "S -3.86 -0.36 1.63", "W 4.24 0.54 -0.08", "W 2.59 3.40 -0.08", "W -2.31 0.58 0.08", "W -0.66 -2.29 0.08", "W -0.70 3.42 -0.04", "W 2.61 -2.31 -0.04", "S 4.16 2.41 -1.63", "S -2.21 2.44 1.57", "S 1.01 -3.14 1.57", "S 4.13 2.38 1.48"], "next_states_found": [{"higher_by_eV": {"HSE06": 0.22}, "net_spin_μB": 0, "structure": "One Sb lies 0.31 Å along the normal and 0.10 Å sideways from a site of W, with 6 S at 2.44, 2.48 (×2), 2.65 (×2) and 2.77 Å and 6 W at 3.20 (×2), 3.27 (×2) and 3.40 (×2) Å. One H lies 1.04 Å beyond the sheet's outer plane of atoms, leaning from its nearest atom, with 1 S at 1.36 Å. The Sb and the H are 4.13 Å apart."}, {"higher_by_eV": {"HSE06": 0.44}, "net_spin_μB": 2, "structure": "One Sb lies 0.19 Å along the normal and 0.30 Å sideways from a site of W, with 6 S at 2.46 (×2), 2.56, 2.59, 2.66 and 2.92 Å and 6 W at 3.00 (×2), 3.29, 3.33, 3.55 and 3.58 Å. One H lies 1.07 Å beyond the sheet's outer plane of atoms, leaning from its nearest atom, with 1 S at 1.35 Å. The Sb and the H are 4.26 Å apart."}]}, {"charge": -1, "method": "HSE06", "net_spin_μB": 1, "structure": "One Sb lies 0.17 Å along the normal and 0.27 Å sideways from a site of W, with 6 S at 2.46 (×2), 2.56 (×2), 2.61 and 2.87 Å and 6 W at 3.03 (×2), 3.30 (×2) and 3.52 (×2) Å. One H lies 1.05 Å beyond the sheet's outer plane of atoms, leaning from its nearest atom, with 1 S at 1.36 Å. The Sb and the H are 4.21 Å apart.", "largest_moments_μB": ["S 0.22", "S 0.16", "S 0.16", "Sb 0.13", "S 0.05", "S 0.05"], "Bader_charges_e": ["Sb +1.34", "H +0.01"], "one_electron_levels_in_the_gap_eV": {"HSE06": ["0.19: up, filled, 56% on W, 38% on S, 5% on Sb", "0.42: up, filled, 59% on W, 31% on S, 9% on Sb", "0.49: up, filled, 62% on W, 35% on S", "0.79: up, filled, 67% on S, 20% on W, 11% on Sb", "0.34: down, filled, 53% on W, 42% on S, 5% on Sb", "0.47: down, filled, 63% on W, 29% on S, 8% on Sb", "0.61: down, filled, 62% on W, 36% on S", "1.60: down, empty, 70% on S, 15% on W, 13% on Sb"], "r²SCAN+rVV10 with spin–orbit coupling": ["0.08: filled", "0.21: filled", "0.27: filled", "0.35: filled", "0.44: filled", "0.60: filled", "1.00: empty"]}, "charge_correction_eV": 0.74, "nearest_atoms": ["Sb 1.36 0.78 -0.18", "H -1.36 -0.78 2.63", "S -0.57 -0.32 1.63", "S 2.90 -0.43 -1.68", "S 1.08 2.72 -1.68", "S -0.59 -0.34 -1.50", "S 1.10 2.65 1.55", "S 2.84 -0.37 1.55", "S -3.69 -0.28 1.59", "S -2.09 -3.06 1.59", "W 4.38 0.63 -0.04", "W 2.73 3.48 -0.04", "W -2.15 0.65 0.03", "W -0.52 -2.19 0.03", "W 2.76 -2.20 -0.02", "W -0.53 3.49 -0.02", "S -2.05 2.50 1.55", "S 1.14 -3.03 1.55", "S 4.29 2.48 -1.58", "W -3.65 -2.10 0.02"], "next_states_found": [{"higher_by_eV": {"HSE06": 0.18}, "net_spin_μB": 1, "structure": "One Sb lies 0.33 Å along the normal and 0.07 Å sideways from a site of W, with 5 S at 2.46, 2.49 (×2) and 2.72 (×2) Å and 6 W at 3.22 (×2), 3.27 (×2) and 3.34 (×2) Å. From it, that site's other neighbours are 1 S at 2.97 Å. One H lies 1.97 Å along the normal and 0.82 Å sideways from a site of W, with 1 S at 1.36 Å. The Sb and the H are 2.43 Å apart."}]}, {"charge": -2, "method": "HSE06", "net_spin_μB": 0, "structure": "One Sb lies 0.19 Å along the normal and 0.12 Å sideways from a site of W, with 6 S at 2.49 (×2), 2.62, 2.68 (×2) and 2.77 Å and 6 W at 3.15 (×2), 3.27 (×2) and 3.36 (×2) Å. One H lies 1.02 Å beyond the sheet's outer plane of atoms, leaning from its nearest atom, with 1 S at 1.36 Å. The Sb and the H are 4.14 Å apart.", "Bader_charges_e": ["Sb +1.28", "H -0.02"], "one_electron_levels_in_the_gap_eV": {"HSE06": ["0.41: filled, 47% on W, 46% on S, 5% on Sb", "0.69: filled, 59% on W, 30% on S, 11% on Sb", "0.72: filled, 58% on W, 39% on S", "1.05: filled, 65% on S, 24% on W, 9% on Sb"], "r²SCAN+rVV10 with spin–orbit coupling": ["0.22 (×2): filled", "0.47 (×2): filled", "0.54 (×2): filled", "0.84 (×2): filled"]}, "charge_correction_eV": 3.12, "nearest_atoms": ["Sb 1.33 0.77 -0.20", "H -1.33 -0.77 2.58", "S -0.46 -0.27 1.64", "S 1.19 2.77 -1.67", "S 3.00 -0.35 -1.67", "S -3.57 -0.22 1.57", "S -1.98 -2.98 1.57", "S 1.21 2.74 1.61", "S 2.98 -0.32 1.61", "S -0.56 -0.32 -1.66", "W -2.03 0.69 0.00", "W -0.41 -2.10 0.00", "W 4.47 0.69 -0.01", "W 2.83 3.53 -0.01", "W -0.40 3.54 0.00", "W 2.87 -2.12 0.00", "S -1.93 2.54 1.54", "S 1.23 -2.95 1.54", "W -3.54 -2.05 0.00"], "next_states_found": [{"higher_by_eV": {"HSE06": 0.14}, "net_spin_μB": 0, "structure": "One Sb lies 0.34 Å along the normal and 0.05 Å sideways from a site of W, with 5 S at 2.48 (×2), 2.53 and 2.76 (×2) Å and 6 W at 3.21 (×2), 3.27 (×2) and 3.32 (×2) Å. From it, that site's other neighbours are 1 S at 3.01 Å. One H lies 1.92 Å along the normal and 0.74 Å sideways from a site of W, with 1 S at 1.38 Å. The Sb and the H are 2.41 Å apart."}]}], "lowest_neutral_shapes_of_the_search": [{"method": "r²SCAN+rVV10, roughly, in the small cell", "above_the_lowest_eV": 0.0, "net_spin_μB": 0, "structure": "One Sb lies 0.24 Å along the normal and 0.48 Å sideways from a site of W, with 5 S at 2.43 (×2), 2.47 (×2) and 2.53 Å and 4 W at 2.88 (×2) and 3.34 (×2) Å. From it, that site's other neighbours are 1 S at 3.10 Å. One H lies 1.14 Å beyond the sheet's outer plane of atoms, leaning from its nearest atom, with 1 S at 1.35 Å. The Sb and the H are 4.42 Å apart."}, {"method": "r²SCAN+rVV10, roughly, in the small cell", "above_the_lowest_eV": 0.11, "net_spin_μB": 0, "structure": "One Sb lies 0.30 Å along the normal and 0.48 Å sideways from a site of W, with 5 S at 2.41, 2.43, 2.48 and 2.50 (×2) Å and 4 W at 2.86, 2.88, 3.32 and 3.38 Å. From it, that site's other neighbours are 1 S at 3.42 Å. One H lies 1.78 Å along the normal and 0.81 Å sideways from a site of W, with 1 S at 1.35 Å. The Sb and the H are 2.49 Å apart."}, {"method": "r²SCAN+rVV10, roughly, in the small cell", "above_the_lowest_eV": 0.11, "net_spin_μB": 0, "structure": "One Sb lies 0.25 Å along the normal and 0.12 Å sideways from a site of W, with 6 S at 2.45, 2.48 (×2), 2.62 (×2) and 2.73 Å and 6 W at 3.17 (×2), 3.25 (×2) and 3.40 (×2) Å. One H lies 1.05 Å beyond the sheet's outer plane of atoms, leaning from its nearest atom, with 1 S at 1.36 Å. The Sb and the H are 4.10 Å apart."}], "run_times": ["r²SCAN+rVV10 single point in our DFT code (48 atoms): 13 s on 4 vCPUs (AMD EPYC).", "r²SCAN+rVV10 rough relaxations of the search, up to eight in turn, in our DFT code, 16 runs (49 atoms): 142 to 776 s each on 4 vCPUs (AMD EPYC 9755).", "relaxations with a learned potential, and not DFT (49 atoms): 6 s on one shared H100.", "r²SCAN+rVV10 single point in our DFT code, 7 runs (108 to 109 atoms): 25 to 139 s each on 16 vCPUs (AMD EPYC, AMD EPYC 9755, Intel Xeon 6975P-C).", "r²SCAN+rVV10 relaxation in our DFT code, 15 runs (109 atoms): 92 to 298 s each on 16 vCPUs (AMD EPYC 9755, Intel Xeon 6975P-C, Intel Xeon Platinum 8488C).", "HSE06 single point in our DFT code (108 atoms): 15 s on one H200.", "HSE06 relaxation in our DFT code, 16 runs (109 atoms): 15 to 33 s each on one H100.", "r²SCAN+rVV10 search for a lower electronic state in our DFT code, 7 runs (109 atoms): 271 to 1,253 s each on 16 vCPUs (AMD EPYC 9755, Intel Xeon 6975P-C).", "HSE06 search for a lower electronic state in our DFT code, 7 runs (109 atoms): 41 to 104 s each on one H100.", "screened hybrid single point in our DFT code (108 atoms): 26 s on one H100.", "screened hybrid single point with a search for a lower electronic state in our DFT code, 5 runs (109 atoms): 43 to 117 s each on one H100.", "rev-vdW-DF2 single point in our DFT code (108 atoms): 22 s on 16 vCPUs (AMD EPYC).", "rev-vdW-DF2 relaxation with a search for a lower electronic state in our DFT code, 5 runs (109 atoms): 116 to 539 s each on 16 vCPUs (AMD EPYC 9755, Intel Xeon 6975P-C).", "r²SCAN+rVV10 spin–orbit single point in our DFT code (108 atoms): 12 s on one H200.", "r²SCAN+rVV10 spin–orbit single point with a search for a lower electronic state in our DFT code, 5 runs (109 atoms): 19 to 71 s each on one H100."]}